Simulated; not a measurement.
{"material": "amorphous SiO₂/largely crystalline HfO₂ with an oxide layer of 75% Rb and 25% U", "family": "dipole layers between amorphous silica and largely crystalline hafnia", "design": {"dopant": "Rb", "codopant": "U", "share": 25}, "added_cations_1e14_per_cm2": {"Rb": 5.44, "U": 1.81}, "method": "Learned potentials made this structure. NEP89 quenched the two films, and PET-MAD relaxed them, and then, with every mass set to 25 u, melted the middle of the stack at 5000 K, held it at 3200 K for 4.5 ps, cooled it to 1400 K in 9 ps and then to 100 K, and relaxed it. r²SCAN at 500 eV (PAW, Γ point, dipole correction) then relaxed it for up to 12 steps, towards 0.12 eV/Å. Atoms tagged 0 stayed where the potentials put them, and those tagged 2 moved as one body. The undoped stacks' and crystalline oxides' values were calculated beforehand in the DFT code, with the same PAW files. A threshold shift is the vacuum step of a blank, which is the same stack with a layer of HfO₂, less this stack's.", "check_against_measurements": "This method missed its check: for six elements, differences between mean shifts were 0.32 V off, where 0.25 was allowed and predicting no change gives 0.44. That supports a large change's direction, and not its size. The other quantities are unchecked. No measured shift was compared for Rb. No measured shift was compared for U.", "limits": "There is no silicon channel, gate metal or fixed charge, and the layer was put at the interface by hand. The potentials have no explicit long-range electrostatics. PET-MAD's energies favour large dipoles more than r²SCAN's do, so it probably exaggerates differences between layers. The slab's free faces can set its gap. The melt's height is fixed by an assumed volume for each oxide, which the added thickness mostly repeats.", "note": "This is one small glass. Its step scatters from glass to glass by 0.6 to 1.2 V, depending on the layer, so only the mean of many is a prediction. A state's shares are as the DFT code divides it among the atoms, and another division would give other shares.", "zero_of_the_shifts": "The blank only adds HfO₂ to HfO₂, which should shift nothing, yet its vacuum step lies 0.26 ± 0.05 V from that of the stack with no layer, for an unknown cause. So the zero of these shifts is unsure by about that much, and those from the blank were mostly more negative than the measured ones.", "threshold_shift_of_all_cells_V": {"mean": -1.321, "standard_error": 0.109, "cells": 113, "mean_from_the_stack_with_no_layer": -1.048}, "r2SCAN": {"vacuum_step_hafnia_less_silica_eV": -0.36, "slab_gap_eV": 1.145, "highest_filled_state_shares": {"Si": 0.0, "O": 0.95, "Hf": 0.05, "Rb": 0.0, "U": 0.0}, "lowest_empty_state_shares": {"Si": 0.0, "O": 0.1, "Hf": 0.0, "Rb": 0.0, "U": 0.9}, "threshold_shift_V": -1.245, "largest_force_left_eV_per_angstrom": 0.236, "dopants": {"Rb": {"effective_coordination_number": 6.34, "oxygen_bond_angstrom": 2.94, "share_of_its_oxygens_on_Si": 0.35, "share_of_its_oxygens_on_Hf": 0.68}, "U": {"effective_coordination_number": 4.84, "oxygen_bond_angstrom": 2.032, "share_of_its_oxygens_on_Si": 0.0, "share_of_its_oxygens_on_Hf": 0.67}}, "Si_O_Si_bridges": 46, "oxygens_on_one_Si": 5, "O_O_bonds": 0}, "structure_from_the_learned_potentials": {"cell_angstrom": [10.5, 10.5, 30.0], "elements": "Si Si O O Si O O Si O Si Si Si O O O O Si Si O O O O Si O O O O O Si O Si O O O O O Si O Si O Si O O O O O O O O O Si O Si Si Si Si O Si O O O O O Si Si O O O O O O Si O Hf O Hf O O O O O O O O O Hf O Hf Hf O O O O O O Hf Hf O Hf Hf O O O O O O Hf Hf O Hf Hf Hf O O Hf O Hf O O Hf O Hf O O Hf Hf O Hf O O O O O O Hf O O O O Hf O Hf O O O O O O O Rb Rb O Rb O Rb O O U Rb Rb U", "tags": "01100001000110100010110101011010010101101011100000010111000111101101010122212111112121121221121211112112222111212221222222221211222111221122111111111111111111111", "positions_angstrom": [[4.136, 7.156, 6.426], [7.775, 10.498, 12.783], [7.632, 2.255, 10.746], [8.192, 3.64, 8.744], [0.783, 10.255, 6.078], [3.46, 0.611, 9.11], [5.888, 6.121, 8.645], [3.914, 6.257, 11.612], [10.328, 5.417, 8.023], [1.398, 2.364, 6.572], [1.23, 7.497, 5.997], [6.034, 6.219, 13.963], [8.652, 9.666, 11.643], [1.045, 3.868, 6.148], [2.556, 2.731, 10.079], [9.166, 0.664, 8.943], [3.33, 0.616, 7.503], [4.938, 7.411, 9.041], [5.121, 6.12, 12.621], [4.761, 0.127, 6.963], [6.526, 2.982, 12.951], [7.699, 2.991, 15.229], [5.347, 4.935, 7.623], [2.929, 0.761, 11.873], [4.253, 4.158, 8.532], [7.448, 9.761, 14.17], [7.31, 9.97, 7.179], [1.154, 6.341, 10.093], [9.298, 8.236, 11.118], [4.71, 5.647, 6.307], [8.597, 3.436, 10.255], [0.608, 2.029, 7.953], [0.932, 1.259, 5.443], [1.008, 0.614, 10.145], [3.703, 7.352, 7.985], [3.616, 4.83, 10.973], [5.804, 9.42, 7.247], [5.078, 2.653, 10.69], [8.772, 5.524, 12.448], [8.168, 1.87, 6.798], [10.468, 1.528, 9.34], [9.794, 10.191, 6.674], [8.632, 1.354, 13.215], [6.364, 0.529, 12.062], [10.488, 5.786, 12.492], [0.265, 6.257, 5.554], [1.03, 7.616, 7.627], [5.348, 8.243, 6.179], [2.071, 10.156, 7.096], [5.714, 8.797, 8.751], [7.937, 3.423, 7.171], [10.095, 2.798, 10.298], [8.584, 0.428, 7.421], [2.564, 1.092, 10.394], [3.92, 3.58, 10.008], [1.001, 6.755, 11.676], [6.418, 3.913, 6.994], [10.377, 4.962, 6.461], [2.784, 7.264, 5.569], [4.364, 7.387, 10.54], [2.514, 6.761, 12.297], [8.392, 4.824, 11.0], [9.105, 3.937, 13.198], [0.256, 6.779, 8.792], [6.288, 2.106, 11.596], [8.453, 7.109, 11.861], [2.973, 2.084, 6.873], [9.598, 7.774, 9.528], [0.846, 8.879, 5.227], [7.566, 5.757, 13.649], [8.918, 4.305, 6.216], [8.027, 2.838, 13.674], [3.583, 0.319, 24.709], [10.203, 7.317, 23.246], [6.069, 2.068, 22.945], [8.733, 5.57, 20.657], [6.067, 5.567, 22.953], [4.616, 3.829, 21.103], [5.329, 5.18, 15.02], [6.962, 1.535, 19.832], [4.91, 5.334, 19.135], [3.388, 10.029, 18.784], [0.818, 9.066, 22.953], [4.598, 1.993, 18.624], [0.816, 5.568, 22.959], [0.886, 6.813, 19.285], [10.19, 7.084, 20.931], [2.29, 2.068, 24.337], [5.64, 0.308, 18.993], [8.832, 3.816, 24.714], [8.792, 2.073, 22.75], [5.508, 8.744, 19.259], [0.975, 8.437, 18.07], [3.545, 2.074, 22.753], [7.008, 7.553, 16.966], [10.203, 3.817, 23.242], [5.897, 3.473, 19.519], [4.847, 7.192, 21.176], [0.486, 3.853, 18.931], [8.826, 2.118, 20.591], [6.068, 9.066, 22.95], [3.88, 6.995, 17.377], [7.499, 3.944, 20.591], [3.544, 9.065, 22.757], [3.581, 3.817, 24.712], [8.79, 5.566, 22.757], [2.289, 5.566, 24.342], [3.946, 8.889, 20.637], [1.366, 5.558, 17.561], [5.987, 6.963, 18.546], [2.289, 9.066, 24.341], [3.298, 1.954, 17.06], [8.832, 0.32, 24.704], [8.83, 7.317, 24.716], [7.538, 9.066, 24.338], [10.093, 3.796, 21.019], [10.206, 0.318, 23.237], [6.39, 3.816, 24.763], [3.54, 5.566, 22.756], [7.54, 2.068, 24.334], [3.58, 7.316, 24.71], [4.956, 0.318, 23.239], [6.393, 0.319, 24.763], [1.14, 3.816, 24.769], [3.616, 5.557, 20.684], [7.538, 5.566, 24.34], [2.054, 4.831, 14.808], [5.871, 3.448, 15.945], [1.143, 0.318, 24.764], [1.14, 7.319, 24.773], [6.39, 7.318, 24.766], [9.958, 0.592, 21.098], [4.808, 0.156, 21.016], [9.746, 5.504, 18.886], [4.952, 3.817, 23.238], [8.792, 9.063, 22.755], [2.187, 7.758, 15.553], [2.18, 0.4, 16.309], [0.818, 2.069, 22.95], [4.953, 7.315, 23.24], [4.467, 9.426, 16.147], [6.45, 9.122, 15.855], [6.732, 10.383, 17.405], [9.598, 2.482, 18.814], [1.783, 2.696, 18.056], [0.347, 8.252, 11.743], [3.816, 3.93, 16.75], [1.811, 4.995, 20.07], [7.423, 6.74, 19.804], [2.173, 1.462, 20.583], [8.813, 9.24, 19.504], [6.581, 3.95, 17.69], [9.064, 5.414, 16.163], [2.558, 7.485, 20.153], [0.798, 10.33, 13.518], [4.826, 1.823, 15.732], [5.808, 7.68, 14.53], [2.699, 9.04, 17.049], [4.32, 9.344, 12.912], [1.324, 3.303, 12.63], [2.966, 5.728, 16.117]]}, "structure_after_r2SCAN": {"cell_angstrom": [10.5, 10.5, 30.0], "elements": "Si Si O O Si O O Si O Si Si Si O O O O Si Si O O O O Si O O O O O Si O Si O O O O O Si O Si O Si O O O O O O O O O Si O Si Si Si Si O Si O O O O O Si Si O O O O O O Si O Hf O Hf O O O O O O O O O Hf O Hf Hf O O O O O O Hf Hf O Hf Hf O O O O O O Hf Hf O Hf Hf Hf O O Hf O Hf O O Hf O Hf O O Hf Hf O Hf O O O O O O Hf O O O O Hf O Hf O O O O O O O Rb Rb O Rb O Rb O O U Rb Rb U", "tags": "01100001000110100010110101011010010101101011100000010111000111101101010122212111112121121221121211112112222111212221222222221211222111221122111111111111111111111", "positions_angstrom": [[4.136, 7.156, 6.426], [7.936, 10.459, 12.722], [7.704, 2.39, 10.835], [8.192, 3.64, 8.744], [0.783, 10.255, 6.078], [3.46, 0.611, 9.11], [5.888, 6.121, 8.645], [4.015, 6.273, 11.645], [10.328, 5.417, 8.023], [1.398, 2.364, 6.572], [1.23, 7.497, 5.997], [6.236, 6.154, 13.926], [8.725, 9.687, 11.504], [1.045, 3.868, 6.148], [2.642, 2.709, 10.135], [9.166, 0.664, 8.943], [3.33, 0.616, 7.503], [4.938, 7.411, 9.041], [5.217, 6.038, 12.654], [4.761, 0.127, 6.963], [6.71, 2.92, 13.101], [8.249, 2.913, 15.141], [5.347, 4.935, 7.623], [2.969, 0.691, 11.892], [4.253, 4.158, 8.532], [7.74, 9.642, 14.092], [7.31, 9.97, 7.179], [1.191, 6.351, 10.074], [9.397, 8.266, 11.07], [4.71, 5.647, 6.307], [8.682, 3.508, 10.236], [0.608, 2.029, 7.953], [0.932, 1.259, 5.443], [1.032, 0.62, 10.148], [3.703, 7.352, 7.985], [3.67, 4.864, 10.974], [5.804, 9.42, 7.247], [5.149, 2.71, 10.811], [8.932, 5.563, 12.364], [8.168, 1.87, 6.798], [10.483, 1.515, 9.339], [9.794, 10.191, 6.674], [8.858, 1.285, 13.094], [6.498, 0.546, 12.096], [10.624, 5.843, 12.514], [0.265, 6.257, 5.554], [1.03, 7.616, 7.627], [5.348, 8.243, 6.179], [2.071, 10.156, 7.096], [5.714, 8.797, 8.751], [7.937, 3.423, 7.171], [10.15, 2.817, 10.26], [8.584, 0.428, 7.421], [2.597, 1.059, 10.42], [3.983, 3.591, 10.044], [1.112, 6.8, 11.65], [6.418, 3.913, 6.994], [10.377, 4.962, 6.461], [2.784, 7.264, 5.569], [4.464, 7.391, 10.568], [2.61, 6.808, 12.291], [8.565, 4.962, 10.87], [9.28, 3.906, 12.95], [0.256, 6.779, 8.792], [6.382, 2.137, 11.681], [8.586, 7.163, 11.879], [2.973, 2.084, 6.873], [9.623, 7.784, 9.492], [0.846, 8.879, 5.227], [7.762, 5.712, 13.584], [8.918, 4.305, 6.216], [8.333, 2.774, 13.561], [4.244, -0.304, 24.587], [10.864, 6.694, 23.124], [6.73, 1.445, 22.824], [9.34, 4.964, 20.522], [6.728, 4.944, 22.831], [5.264, 3.216, 20.94], [5.678, 5.019, 14.979], [7.555, 0.963, 19.681], [5.505, 4.78, 19.001], [3.701, 9.413, 18.912], [1.479, 8.442, 22.831], [5.215, 1.378, 18.412], [1.477, 4.945, 22.837], [1.52, 6.194, 19.211], [10.814, 6.458, 20.813], [2.951, 1.445, 24.216], [6.279, -0.291, 18.817], [9.493, 3.193, 24.592], [9.454, 1.45, 22.628], [6.036, 8.149, 19.07], [1.498, 7.845, 18.016], [4.206, 1.452, 22.632], [7.512, 7.065, 16.735], [10.864, 3.194, 23.121], [6.507, 2.891, 19.347], [5.503, 6.577, 21.055], [1.061, 3.198, 18.831], [9.433, 1.478, 20.478], [6.729, 8.443, 22.828], [4.463, 6.538, 17.26], [8.122, 3.36, 20.391], [4.205, 8.442, 22.635], [4.242, 3.194, 24.59], [9.451, 4.943, 22.635], [2.95, 4.943, 24.22], [4.579, 8.277, 20.567], [2.0, 5.11, 17.372], [6.59, 6.383, 18.369], [2.95, 8.443, 24.219], [3.932, 1.45, 16.856], [9.493, -0.303, 24.582], [9.491, 6.694, 24.594], [8.199, 8.443, 24.216], [10.713, 3.165, 20.877], [10.867, -0.305, 23.115], [7.052, 3.193, 24.641], [4.201, 4.943, 22.634], [8.201, 1.445, 24.212], [4.241, 6.693, 24.589], [5.617, -0.305, 23.117], [7.054, -0.304, 24.642], [1.801, 3.193, 24.648], [4.251, 4.954, 20.562], [8.199, 4.943, 24.219], [2.483, 4.616, 14.63], [6.321, 3.17, 15.708], [1.804, -0.305, 24.642], [1.801, 6.696, 24.651], [7.051, 6.695, 24.644], [10.604, -0.016, 20.968], [5.505, -0.468, 20.843], [10.389, 4.863, 18.75], [5.613, 3.194, 23.116], [9.453, 8.44, 22.633], [2.822, 7.55, 15.536], [2.775, -0.111, 16.19], [1.479, 1.446, 22.828], [5.614, 6.692, 23.118], [5.198, 9.342, 16.668], [7.004, 8.815, 15.873], [7.674, 9.824, 17.431], [10.238, 1.788, 18.7], [2.435, 2.175, 17.885], [0.45, 8.295, 11.684], [4.275, 3.466, 16.468], [2.448, 4.374, 19.905], [8.078, 6.14, 19.574], [2.845, 1.023, 20.471], [9.474, 8.639, 19.418], [7.034, 3.5, 17.487], [9.708, 5.233, 15.974], [3.224, 6.844, 20.006], [0.915, 10.18, 13.747], [5.44, 1.441, 15.462], [5.963, 7.594, 14.542], [3.255, 8.578, 17.158], [4.461, 9.732, 13.525], [1.427, 3.26, 12.572], [3.498, 5.356, 15.969]]}, "run_times": ["melt and quench of 2 cells with the learned potential PET-MAD, 64 runs (161 atoms): 2,244 to 7,553 s each on 4 vCPUs (AMD EPYC, Intel Xeon).", "r²SCAN relaxation, 122 runs (161 atoms): 326 to 2,683 s each on 16 vCPUs (AMD EPYC, Intel Xeon).", "HSE06 single point, 2 runs (161 atoms): 611 to 837 s each on 16 vCPUs (AMD EPYC)."]}